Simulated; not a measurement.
{"formula": "SrPtP2", "space_group": "P2/m", "property": "plasma frequency and Fermi velocity", "method": {"name": "r²SCAN", "program": "The DFT code and BoltzTraP2 26.3.1", "known_error": "In our tests on 28 metals, its plasma frequencies missed the measured ones by 13% in the median and were mostly too high, most of all in the magnets Fe and FeSn, at 1.7 and 2.6 times the measured."}, "notes": ["BoltzTraP2 interpolated the bands from 650 irreducible k-points. The sums over the Fermi surface are at 300 K, without spin–orbit coupling. The plasma frequency is Drude's, unscreened. All electrons are taken to have one mean free path λ, which isn't calculated. Correlations that make electrons heavier are left out."], "values": {"plasma_frequency_eV": 1.93, "rms_fermi_velocity_1e5_m_per_s": 6.07, "resistivity_times_mean_free_path_1e-16_ohm_m2": 86.8, "lowest_plasma_frequency_eV": 1.22, "highest_plasma_frequency_eV": 2.24, "resistivity_times_mean_free_path_along_best_axis_1e-16_ohm_m2": 69.4, "resistivity_times_mean_free_path_along_worst_axis_1e-16_ohm_m2": 156}, "structure": {"cell": {"a": 4.572, "b": 3.893, "c": 4.917, "beta": 96.66}, "sites": [["Sr", "1a", 0, 0, 0], ["Pt", "1g", 0.5, 0, 0.5], ["P", "2n", 0.2315, 0.5, 0.6071]], "relaxed_in": "r²SCAN", "starting_structure": "a calculated one from the Alexandria database"}, "ground_state": {"method": "r²SCAN", "program": "dft", "energy_above_hull_meV_per_atom": 48, "magnetic_order": "none"}, "notes_on_the_results": {"notes": ["The plasma frequency is 2.24 eV along b, 2.14 at 3° from the normal to the bc plane and 1.22 at 3° from c, with a root mean square of 1.93. On their own k-mesh, these sums have 0.084 states per eV and atom at the Fermi level.", "The resistivity times λ is 69.4 × 10⁻¹⁶ Ω m² normal to the bc plane, 72.7 along b and 156 along c, with a harmonic mean of 86.8."]}, "run_times": {"this_property": ["r²SCAN single point with band energies, 2 runs (4 atoms, 504 k-points): 14 s (bands at 252 k-points) and 17 s (bands at 320 k-points) on 4 vCPUs (AMD EPYC).", "r²SCAN single point with band energies (4 atoms, 504 k-points, bands at 650 k-points): 7 s on 16 vCPUs (AMD EPYC).", "BoltzTraP2, band interpolation and Boltzmann transport, 2 runs (4 atoms, 2 bands): 5 s (650 irreducible k-points) and 6 s (252 irreducible k-points) on 4 vCPUs (Intel Xeon).", "Together these used 4.7 vCPU-minutes."]}}